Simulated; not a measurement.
{"formula": "Li2MnTiO4", "space_group": "I-4m2", "property": "magnetic ground state among collinear orders", "method": {"name": "r²SCAN+U (U = 1.7 eV on Mn and 1.4 eV on Ti)", "program": "dft", "known_error": "On oxides and halides with a U in our tests, it told rightly whether a magnet has a net moment or is an antiferromagnet in 158 of 184, missed measured ordered moments by 0.3 μB on average, and gave an order to 10 of 11 that really have none. Its competing phases and elements may have used any of our builds. Put on one zero, their energies agreed within 0.13 meV per atom in nine of ten, but about one magnetic run in fifty ended in another state."}, "notes": ["The moments are spins alone, and a site's is that within a sphere whose radius is about 0.4 of its atom's shortest bond.", "A label such as O1 counts that element's sites, in the structure's order.", "In our tests on oxides of divalent Mn or Ni, the gap in r²SCAN with a U was mostly too narrow, by up to 1.8 eV."], "caution": "Some of these results are doubtful; see the notes after them.", "values": {"magnetic_order": "antiferromagnetic", "kind_of_order_is_decided_in_this_method": true, "net_moment_μB_per_formula_unit": 0.0, "site_moments_μB": {"Mn": [4.05, -4.05], "O1": [0.04, -0.04]}, "list_of_orders": [{"order": "the ground state's order (spins opposed in all of the Mn–Mn pairs at 4.05 Å and half at 5.47 Å)", "energy_meV_per_magnetic_atom": -38}, {"order": "spins opposed in half of the Mn–Mn pairs at 4.05 Å and half at 5.47 Å", "energy_meV_per_magnetic_atom": -12.5}, {"order": "parallel spins", "energy_meV_per_magnetic_atom": 0}, {"order": "spins opposed in none of the Mn–Mn pairs at 4.05 Å and all at 5.47 Å", "energy_meV_per_magnetic_atom": 0.8}]}, "structure": {"cell": {"a": 4.048, "c": 9.369}, "sites": [["Li", "2a", 0, 0, 0], ["Li", "2c", 0, 0.5, 0.25], ["Mn", "2b", 0, 0, 0.5], ["Ti", "2d", 0, 0.5, 0.75], ["O", "4e", 0, 0, 0.2514], ["O", "4f", 0, 0.5, 0.5441]], "relaxed_in": "r²SCAN+U (U = 1.7 eV on Mn and 1.4 eV on Ti)", "starting_structure": "a calculated one from the Materials Project"}, "ground_state": {"method": "r²SCAN+U", "program": "dft", "energy_above_hull_meV_per_atom": 57}, "notes_on_the_results": {"notes": ["By their coarse meshes of k-points, the list's energies can be several meV off.", "Spins are opposed in all of the Mn–Mn pairs at 4.05 Å and in half at 5.49 Å. The spins form alternating (110) layers, 2.9 Å apart. The pairs that O bridges at over 140° are Mn–O–Mn at 4.05 Å (157°), all opposed.", "This is the lowest state found from four collinear starts. The list's distances and energies, per Mn, are from rougher runs with fewer k-points, on the structure relaxed from parallel spins. With the two compared states relaxed and with the full k-points, this state lies 40 meV per Mn below parallel spins. In the list, the states at −12.5, 0 and +0.8 are metals."]}}